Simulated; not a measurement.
{"formula": "Ag2Au6Sn", "space_group": "C2/m", "property": "band gap", "method": {"name": "HSE06, without phonons or spin–orbit coupling", "program": "dft", "known_error": "In our tests HSE06 closed several narrow gaps, of up to 0.3 eV, and an optical one of 0.75 eV. A zero can also be false where the real crystal has a lower symmetry."}, "values": {"band_gap_eV": 0.0, "band_gap_with_spin_orbit_eV": null}, "structure": {"cell": {"a": 9.124, "b": 4.26, "c": 8.729, "beta": 106.19}, "sites": [["Ag", "4i", 0.3242, 0, 0.7684], ["Au", "4i", 0.0055, 0, 0.3358], ["Au", "4i", 0.3359, 0, 0.445], ["Au", "4i", 0.3373, 0, 0.1127], ["Sn", "2a", 0, 0, 0]], "relaxed_in": "r²SCAN", "starting_structure": "a calculated one from the Alexandria database"}, "ground_state": {"method": "r²SCAN", "program": "dft", "energy_above_hull_meV_per_atom": 44, "band_gap_eV": 0.0, "band_gap_with_spin_orbit_eV": 0.0, "magnetic_order": "none"}, "notes_on_the_results": {"notes": ["HSE06 with spin–orbit coupling wasn't run, since so plain a metal would have no gap with it either."]}, "run_times": {"this_property": ["HSE06 single point with band energies (9 atoms, 98 k-points, bands at 10 k-points): 30 s on 16 vCPUs (AMD EPYC)."]}}